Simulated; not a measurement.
{"what": "The passage of one N₂ molecule from the gas through monolayer 1H-MoS₂ with a 21.8° tilt boundary of pentagons and heptagons, with S–S bonds.", "series": ["Gases through monolayer 1H-MoS₂ with a 21.8° tilt boundary of pentagons and heptagons, with S–S bonds (the gas changes)", "N₂ through openings in monolayer 1H-MoS₂ (the opening changes)"], "method": "Plane-wave PAW DFT in VASP 6.6.1, with Gaussian smearing of 0.01 eV, and a correction of the energy for the cell's dipole. Structures, and every value that names no other method, are from r²SCAN+rVV10 on Γ alone, at its own lattice constant. Structures, paths and vibrations are on quicker settings (450 eV, coarser grids and softer datasets), and the values under energies are single points at 500 eV. At each minimum and top the next lower total moment was tried too. So was the next higher, if the free guest and the empty sheet have that much, if moments were opposed, or if the gap for turning a spin was under 1.2 eV. Where a low-lying state had two or more unpaired electrons on separate atoms, one start with those opposed was tried as well. The values of HSE06+D3(BJ), rev-vdW-DF2, RPBE+D3(0) are single points at those structures, from r²SCAN+rVV10's lowest spin state and any of another total within 0.4 eV, and not their own minima or saddles. D3 is added by the library dftd3, with no three-body term. Each value under energies includes the change that r²SCAN+rVV10 gave on a shifted 2×2 k-mesh. The periodic cell is neutral, with one guest, and the sheet free-standing, with no substrate or field. Spin is collinear, with no spin–orbit coupling. Energies are static, with no zero-point or thermal terms, except where they say so.", "search": "The learned potential PET-MAD-S 1.6 proposed the structures. It relaxed the gas from 36 random places and turns within the sheet, each at a fixed height and within 2.3 Å of the defect's middle, and from ten above it. From 6 of the lowest of those in which the gas and the sheet stayed whole, it pulled the gas out to both sides, which gave 6 whole ways through. r²SCAN+rVV10 followed the lowest 2 unlike ones from end to end, by our own optimiser: each image was relaxed across the path, with a spring to its proposed place, and the saddles of any highest humps were then converged with no spring. A saddle's order was tested only in the gas's own vibrations. Minima were relaxed in r²SCAN+rVV10 with every atom free and the cell fixed. No way was tried on which the gas comes out in pieces or changes atoms with the sheet, and reactions weren't searched for, so a lower route or minimum may exist.", "lab_check": "This kind missed four of its five marks against measurements, in r²SCAN+rVV10, one of them only for want of two rates. The barriers out of bilayer silica's cage for Ar, Kr and Xe are 1% under, 11% over and 22% over those that we infer from release temperatures on Ru (Zhong et al., Adv. Funct. Mater. 29, 1806583), so their rise from Ar to Xe is 57% too steep. Ten wells on graphene are 19% deeper in all than values scaled from graphite's, and neon's twice as deep. Three wells' heights are within 4%. Of twelve measured limits on rates through perfect sheets, ten are met, and for two we have no rate. We found no measured barrier for a known vacancy, boundary or hole, so those are unchecked.", "known_errors": "The search can miss a lower path or minimum. Eight random cases were searched again, harder and from another seed: seven gave the same within 2 meV, and one a top 16% higher. In cells 1.8 times as large, three cases on graphene and h-BN had tops and wells within 7%. The other functionals are at the main one's lattice constant, so part of their spread is strain. In graphene and h-BN, RPBE gains about 0.8 eV for each Å by which the sheet's bonds lengthen in all, which can be most of a low barrier, and rev-vdW-DF2 a third of that. On the chalcogenides that turns the relaxations' noise into up to 0.01 eV, or all of helium's well. ", "definitions": "Energies count from the free, relaxed gas and the empty sheet, unless they say otherwise. The path runs from above the sheet to below it. A height is that of the gas's centre of mass over the sheet's middle plane, as that lies about the opening. A well is a minimum in which the gas is whole, and none of its atoms lies within 1.2 times their covalent radii's sum of one of the sheet's. A minimum that fails that test counts as bonded, but for a noble gas's. The energy that is simply called the well's is that of the lowest before the path's first hump, or where the faces are alike, of any deeper one after its last, whose mirror image would come first. One within the opening is any between the first and last humps, and can lie outside the sheet. The contacts are the shortest, and the tightest for the atoms' covalent radii, and needn't be whole shells. An element's widening is the mean move, away from the gas and within the sheet's plane, of its atom that is nearest to the gas and any up to 0.3 Å further. A tilt is the angle of the molecule's axis from the upward normal.", "empty_sheet": {"cell": "Mo40S80", "lattice_constant_A": 3.176, "faces_are_alike": true, "widest_straight_channel_radius_to_the_nuclei_A": 2.02, "cell_moment_muB": 0, "gap_between_the_cells_levels_at_Γ_eV": {"r²SCAN+rVV10": 0.1, "HSE06+D3(BJ)": 0.57}, "about": "The cell holds two opposed boundaries, 10.5 Å apart. Its sides were relaxed beforehand in another program (our DFT code), and scaled to this lattice constant. The second boundary has the other element's like bonds, and the gap can be its."}, "free_gas": {"bonds_A": ["N–N 1.098"], "moment_muB": 0}, "outcome": "The gas bonds to the opening on its way, so it may stay there, and block it or react further, instead of passing. The search met a minimum in which the gas has bonded to the sheet, 3.65 eV over the free gas in r²SCAN+rVV10, which includes any change in the sheet's own form.", "energies": {"top_over_the_free_gas_eV": {"r²SCAN+rVV10": 4.57, "HSE06+D3(BJ)": 4.77, "rev-vdW-DF2": 4.23, "RPBE+D3(0)": 4.67}, "well_over_the_free_gas_eV": {"r²SCAN+rVV10": -0.112, "HSE06+D3(BJ)": -0.157, "rev-vdW-DF2": -0.111, "RPBE+D3(0)": -0.124}, "bonded_minimum_over_the_free_gas_eV": {"r²SCAN+rVV10": 3.65, "HSE06+D3(BJ)": 3.75, "rev-vdW-DF2": 3.34, "RPBE+D3(0)": 4.0}, "top_over_the_well_eV": {"r²SCAN+rVV10": 4.69, "HSE06+D3(BJ)": 4.92, "rev-vdW-DF2": 4.34, "RPBE+D3(0)": 4.8}}, "agreement": {"top_over_the_free_gas": "The 4 functionals span 0.54 eV (12% of r²SCAN+rVV10's value), and agree on the sign.", "well_over_the_free_gas": "The 4 functionals span 0.046 eV (41% of r²SCAN+rVV10's value), and agree on the sign."}, "the_gas's_vibrations_per_cm": {"about": "Harmonic, with the sheet held still, and negative where imaginary. Those under about 100 are within the noise.", "free": [2467], "at_the_top": [163, 256, 353, 491, 1728], "along_the_path": -166}, "what_zero_point_energy_would_add_to_the_top_eV": 0.032, "well_before_the_top": {"height_A": 4.68, "from_the_axis_A": 0.83, "tilt_degrees": 65, "own_bonds_A": ["N–N 1.099"], "closest_contacts_A": ["N to S 3.49", "N to S 3.58", "N to S 3.69", "N to S 3.71", "N to S 3.73"], "bader_charge_e": -0.01, "largest_move_of_a_sheet_atom_A": 0.01, "cell_moment_muB": 0, "gap_between_the_cells_levels_at_Γ_eV": {"r²SCAN+rVV10": 0.11, "HSE06+D3(BJ)": 0.58}}, "bonded_minimum": {"height_A": 0.93, "from_the_axis_A": 0.62, "tilt_degrees": 38, "own_bonds_A": ["N–N 1.363"], "closest_contacts_A": ["N to Mo 2.10", "N to Mo 2.12", "N to Mo 2.21", "N to S 1.73", "N to Mo 2.47"], "bader_charge_e": -1.33, "largest_move_of_a_sheet_atom_A": 0.54, "sheet_bonds_opened": ["Mo–S from 2.46 to 3.20 Å"], "cell_moment_muB": 0, "gap_between_the_cells_levels_at_Γ_eV": {"r²SCAN+rVV10": 0.1, "HSE06+D3(BJ)": 0.57}}, "top_of_the_path": {"height_A": -1.84, "from_the_axis_A": 1.03, "tilt_degrees": 23, "own_bonds_A": ["N–N 1.175"], "closest_contacts_A": ["N to S 1.99", "N to Mo 2.01"], "bader_charge_e": -0.6, "widening_A": {"S": 1.02, "Mo": 0.17}, "largest_move_of_a_sheet_atom_A": 1.36, "sheet_bonds_opened": ["Mo–S from 2.46 to 4.02 Å"], "cell_moment_muB": 0, "gap_between_the_cells_levels_at_Γ_eV": {"r²SCAN+rVV10": 0.11, "HSE06+D3(BJ)": 0.57}, "energy_of_deforming_the_sheet_alone_eV": 3.27}, "path": {"about": "In r²SCAN+rVV10 on the quicker settings and the coarser mesh, with the smearing's entropy. Here energies count from the first image, in which the gas is already near the sheet, at about -0.10 eV from the free gas. The images include the saddles that were climbed. The others are only roughly relaxed, on springs, and can lie a few per cent over those. Of two humps that mirror each other only one was climbed. ", "images_height_A": [5.0, 4.39, 3.93, 3.34, 2.83, 2.34, 1.89, 1.61, 1.34, 0.95, 0.61, 0.0, -0.27, -0.73, -1.13, -1.51, -1.84, -2.33, -2.83, -3.32, -3.89, -4.36, -5.0], "images_eV": [0.0, 0.0, 0.24, 1.2, 2.75, 3.32, 4.52, 4.35, 4.02, 3.77, 4.15, 4.57, 4.23, 4.1, 3.94, 4.04, 4.64, 3.37, 2.8, 1.26, 0.26, 0.0, 0.0], "images_tilt_degrees": [90, 78, 29, 5, 13, 17, 29, 19, 37, 39, 30, 0, 23, 35, 43, 32, 23, 12, 11, 6, 35, 75, 77], "saddles": [{"height_A": 0.0, "eV": 4.57}, {"height_A": -1.84, "eV": 4.64}], "other_paths_tops_eV": [4.64]}, "structures": {"about": "Cartesian positions in Å, from r²SCAN+rVV10, of the guest and then of 30 of the sheet's atoms about its way.", "cell": [[16.949, 0.0, 0.0], [0.0, 20.992, 0.0], [0.0, 0.0, 17.0]], "empty": ["Mo -0.55 2.24 0.00", "S -1.19 3.99 1.55", "S -1.19 3.99 -1.54", "S -1.87 1.03 1.67", "S -1.87 1.03 -1.67", "S 1.22 1.80 1.53", "S 1.22 1.80 -1.53", "Mo 2.41 3.28 0.00", "Mo -0.55 -2.24 0.00", "S 1.22 -1.80 1.53", "S 1.22 -1.80 -1.53", "S -1.87 -1.03 1.67", "S -1.87 -1.03 -1.67", "Mo 0.02 -5.40 0.00", "S -1.20 -3.99 1.54", "S -1.20 -3.99 -1.55", "S 4.20 3.06 1.60", "S 4.20 3.06 -1.60", "Mo 2.41 -3.28 0.00", "S 1.80 -5.02 1.56", "S 1.80 -5.02 -1.56", "Mo -3.67 1.41 0.00", "Mo 4.80 1.41 0.00", "Mo 4.80 -1.41 0.00", "S 4.20 -3.06 1.60", "S 4.20 -3.06 -1.60", "Mo 1.90 0.00 0.00", "S 3.68 0.00 1.56", "S 3.68 0.00 -1.56", "Mo -3.67 -1.41 0.00"], "well_before_the_top": ["N 1.29 -0.28 4.91", "N 0.36 0.08 4.45", "Mo -0.55 2.24 0.00", "S -1.20 3.99 1.55", "S -1.20 3.99 -1.55", "S -1.87 1.03 1.67", "S -1.87 1.03 -1.67", "S 1.22 1.80 1.53", "S 1.22 1.80 -1.53", "Mo 2.41 3.28 0.00", "Mo -0.55 -2.24 0.00", "S 1.22 -1.80 1.53", "S 1.22 -1.80 -1.53", "S -1.87 -1.03 1.67", "S -1.87 -1.03 -1.67", "Mo 0.02 -5.39 0.00", "S -1.19 -3.99 1.54", "S -1.20 -3.99 -1.55", "S 4.20 3.06 1.60", "S 4.20 3.06 -1.60", "Mo 2.41 -3.28 0.00", "S 1.80 -5.02 1.56", "S 1.80 -5.02 -1.57", "Mo -3.67 1.41 0.00", "Mo 4.80 1.41 0.00", "Mo 4.80 -1.41 0.00", "S 4.19 -3.06 1.60", "S 4.20 -3.06 -1.60", "Mo 1.89 0.00 0.00", "S 3.67 0.00 1.56", "S 3.68 0.00 -1.56", "Mo -3.67 -1.41 0.00"], "bonded_minimum": ["N 0.89 -0.50 1.58", "N 0.10 -0.24 0.51", "Mo -0.53 2.12 0.14", "S -1.15 3.97 1.59", "S -1.16 3.89 -1.45", "S -1.97 1.00 1.85", "S -1.85 0.98 -1.56", "S 1.40 2.02 1.57", "S 1.23 1.88 -1.51", "Mo 2.48 3.38 -0.05", "Mo -0.67 -2.28 0.14", "S 1.06 -2.21 1.85", "S 1.24 -1.76 -1.34", "S -2.06 -1.09 1.84", "S -1.92 -1.08 -1.59", "Mo -0.02 -5.42 0.02", "S -1.30 -4.09 1.60", "S -1.22 -3.98 -1.50", "S 4.27 3.13 1.54", "S 4.25 3.09 -1.66", "Mo 2.38 -3.32 0.08", "S 1.76 -5.08 1.61", "S 1.76 -5.00 -1.53", "Mo -3.68 1.39 0.07", "Mo 4.86 1.45 -0.04", "Mo 4.79 -1.38 0.03", "S 4.19 -3.04 1.63", "S 4.15 -3.04 -1.55", "Mo 2.11 0.18 0.01", "S 3.79 0.10 1.62", "S 3.76 0.02 -1.64", "Mo -3.74 -1.44 0.06"], "top_of_the_path": ["N 0.76 -0.47 -1.49", "N 0.74 -0.94 -2.57", "Mo -0.52 2.32 0.00", "S -1.20 4.01 1.59", "S -1.17 4.09 -1.51", "S -1.80 0.94 1.53", "S -1.80 1.05 -1.73", "S 1.22 1.96 1.58", "S 1.30 2.15 -1.51", "Mo 2.45 3.45 0.10", "Mo -0.54 -2.36 -0.45", "S 1.18 -1.82 1.14", "S 1.14 -2.87 -2.35", "S -1.78 -1.12 1.33", "S -2.02 -1.05 -1.90", "Mo 0.01 -5.50 -0.11", "S -1.16 -3.94 1.28", "S -1.30 -4.24 -1.74", "S 4.24 3.07 1.68", "S 4.22 3.16 -1.52", "Mo 2.38 -3.41 -0.27", "S 1.77 -5.00 1.44", "S 1.80 -5.29 -1.69", "Mo -3.64 1.41 -0.08", "Mo 4.78 1.44 0.01", "Mo 4.73 -1.40 -0.12", "S 4.10 -3.06 1.43", "S 4.24 -3.09 -1.74", "Mo 1.87 0.32 -0.02", "S 3.64 -0.01 1.54", "S 3.62 0.11 -1.61", "Mo -3.71 -1.42 -0.16"]}, "run_times": ["r²SCAN+rVV10 relaxations of the perfect sheet's unit in VASP, at eight lattice constants (3 atoms): 1,317 s on 8 vCPUs (AMD EPYC).", "r²SCAN+rVV10 relaxation in VASP, with any trials of other spin states, 6 runs (120 to 122 atoms): 18,741 to 26,981 s each on 32 vCPUs (AMD EPYC).", "r²SCAN+rVV10 relaxation in VASP, with any trials of other spin states (2 atoms): 235 s on 8 vCPUs (AMD EPYC).", "a search for resting places and paths, by the learned potential PET-MAD-S 1.6 (122 atoms): 1,353 s on 8 vCPUs (Intel Xeon).", "r²SCAN+rVV10 relaxation of one image across its path, in VASP, 46 runs (122 atoms): 1,041 to 8,579 s each on 16 vCPUs (AMD EPYC, Intel Xeon).", "r²SCAN+rVV10 search for a saddle in VASP, with the guest's vibrations and any trials of other spin states there, 4 runs (122 atoms): 8,197 to 22,265 s each on 32 vCPUs (AMD EPYC).", "r²SCAN+rVV10 search for a saddle in VASP, which didn't settle (122 atoms): 26,796 s on 32 vCPUs (AMD EPYC).", "single points in VASP, with any trials of other spin states, by r²SCAN+rVV10, rev-vdW-DF2, RPBE+D3(0), 4 runs (120 to 122 atoms): 23,058 to 37,609 s each on 16 vCPUs (AMD EPYC, Intel Xeon).", "a hybrid's single point in VASP, with no result as it passed its time limit, 2 runs: 54,004 to 54,014 s each on 32 vCPUs (AMD EPYC).", "single points in VASP, with any trials of other spin states, by r²SCAN+rVV10, HSE06+D3(BJ), 2 runs (120 to 122 atoms): 49,395 to 50,211 s each on 60 vCPUs (Intel Xeon).", "single points in VASP, with any trials of other spin states, by r²SCAN+rVV10, HSE06+D3(BJ), 2 runs (122 atoms): 31,771 to 48,885 s each on 32 vCPUs (AMD EPYC).", "single points in VASP, with no result as it passed its time limit: 54,004 s on 16 vCPUs (Intel Xeon).", "single points in VASP, with any trials of other spin states, by r²SCAN+rVV10 (120 atoms): 24,736 s on 32 vCPUs (AMD EPYC).", "the guest's vibrations by finite differences, in r²SCAN+rVV10, in VASP (2 atoms): 489 s on 8 vCPUs (AMD EPYC).", "single points in VASP, with any trials of other spin states, by r²SCAN+rVV10, rev-vdW-DF2, RPBE+D3(0) (2 atoms): 288 s on 8 vCPUs (AMD EPYC).", "single points in VASP, with any trials of other spin states, by r²SCAN+rVV10, HSE06+D3(BJ) (2 atoms): 233 s on 8 vCPUs (AMD EPYC).", "single points in VASP, with any trials of other spin states, by r²SCAN+rVV10 (2 atoms): 56 s on 8 vCPUs (AMD EPYC)."]}